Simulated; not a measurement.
{"formula": "CsCrI3", "space_group": "Pbcn", "property": "a calculation that gave no result", "of": {"calculation": "magnetocrystalline anisotropy", "settings": {"functional": "r2SCAN", "self-consistent": false}}, "method": {"name": "magnetocrystalline anisotropy, for the crystal as relaxed in r²SCAN+U+rVV10 (U = 1 eV on Cr)", "program": "dft"}, "notes": ["The remaining notes are on the crystal's structure and ground state.", "In our tests on five chlorides and bromides, the gap in r²SCAN with a U was up to 1.5 eV too narrow.", "r²SCAN+U+rVV10 can choose the wrong magnetic order, or give one to a crystal that really has none."], "structure": {"cell": {"a": 8.145, "b": 13.855, "c": 6.936}, "sites": [["Cs", "4c", 0, 0.3357, 0.25], ["Cr", "4a", 0, 0, 0], ["I", "4c", 0, 0.841, 0.25], ["I", "8d", 0.25, 0.0858, 0.2122]], "relaxed_in": "r²SCAN+U+rVV10 (U = 1 eV on Cr)", "starting_structure": "a calculated one from the Materials Project"}, "ground_state": {"method": "r²SCAN+U+rVV10", "program": "dft", "energy_above_hull_meV_per_atom": 0, "magnetic_order": "antiferromagnetic"}, "notes_on_the_results": {"notes": ["The anisotropy is not settled, since the spins' response to spin–orbit coupling comes out unstable. An unstable response may be the method's fault, or the calculated collinear order may be no minimum."]}, "run_times": {"this_calculation": ["r²SCAN single point with force-theorem magnetic anisotropy, stopped by an error, 3 runs (20 atoms, 18 k-points, spin-polarised): 80 s to 2.4 min each on 16 vCPUs (AMD EPYC), summing to 5.7 min."]}}